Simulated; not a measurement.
{"formula": "Mo2CoNi6", "space_group": "C2/m", "property": "altermagnetism and spin splitting", "method": {"name": "r²SCAN", "program": "dft", "known_error": "Its classing of a given order agreed with a second analysis for all 137 antiferromagnets in our tests, so it is as sure as the calculated order and structure."}, "notes": ["The remaining notes are on the crystal's structure and ground state.", "r²SCAN puts the magnetic metals Cr, Fe and Co too low in energy beside many of their compounds, so one that has been made can seem unstable, most of all where that element is among its competing phases.", "r²SCAN can give a metal moments that are too large, or that the real one lacks, and can choose the wrong order."], "caution": "The crystal's structure or ground state is in some doubt; see the notes after the results.", "values": {"is_altermagnet": false, "largest_spin_moment_within_a_sphere_μB": 1.36}, "structure": {"cell": {"a": 10.767, "b": 3.599, "c": 5.659, "beta": 108.78}, "sites": [["Mo", "4i", 0.4408, 0, 0.6733], ["Co", "2a", 0, 0, 0], ["Ni", "4i", 0.1103, 0, 0.6707], ["Ni", "4i", 0.2229, 0, 0.3316], ["Ni", "4i", 0.3322, 0, 0.001]], "relaxed_in": "r²SCAN", "starting_structure": "a calculated one from the Alexandria database"}, "ground_state": {"method": "r²SCAN", "program": "dft", "energy_above_hull_meV_per_atom": 97, "magnetic_order": "antiferromagnetic", "kind_of_order_is_decided_in_this_method": false}, "notes_on_the_results": {"notes": ["In the calculated order, spins are parallel out to 5.66 Å, and opposed in all of the Co–Co pairs at 5.68 Å and in all at 6.68 Å. The real crystal's pattern can be another.", "It isn't an altermagnet, since a translation takes one spin's atoms to the other's, which makes the two spins' bands the same at every k-point. None of the orders that were searched is one.", "The remaining notes are on the crystal's structure and ground state.", "The magnetic order is undecided, since the lowest states are too close to rank with confidence."]}}